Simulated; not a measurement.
{"formula": "EuAlF6", "space_group": "Fm-3m", "property": "magnetic ground state among collinear orders", "method": {"name": "r²SCAN", "program": "dft", "known_error": "On compounds whose moments are Eu's in our tests, it told rightly whether a magnet has a net moment or is an antiferromagnet in 40 of 65, gave a net moment to 25 of the 51 antiferromagnets, and gave moments to all 6 that have no magnetic order. Its competing phases and elements may have used any of our builds. Put on one zero, their energies agreed within 0.13 meV per atom in nine of ten, but about one magnetic run in fifty ended in another state."}, "notes": ["The moments are spins alone, and a site's is that within a sphere whose radius is about 0.4 of its atom's shortest bond.", "r²SCAN puts Eu's filled 4f levels too high, which narrows the gap of a compound of divalent Eu or closes it, and its volume can be 5% too small. It also binds trivalent Eu too weakly, by about 0.6 eV for each Eu atom beyond its usual error, in our test against measurement.", "Beside the open 4f shell of trivalent Ce, Eu or Yb, the gap in r²SCAN usually opens at the 4f levels, and was 4 to 8 times too narrow in our tests on five oxides."], "caution": "Some of these results are doubtful; see the notes after them.", "values": {"magnetic_order": "ferromagnetic", "kind_of_order_is_decided_in_this_method": false, "net_moment_μB_per_formula_unit": 6.0, "magnetisation_T": 0.53, "site_moments_μB": {"Eu": 5.87}, "list_of_orders_from_another_structure_or_filling": [{"order": "parallel spins", "energy_meV_per_magnetic_atom": 0}, {"order": "spins opposed in 1/3 of the Eu–Eu pairs at 5.67 Å", "energy_meV_per_magnetic_atom": 0.1}, {"order": "spins opposed in 2/3 of the Eu–Eu pairs at 5.67 Å", "energy_meV_per_magnetic_atom": 0.2}, {"order": "spins opposed in all of the Eu–Eu pairs at 5.67 Å", "energy_meV_per_magnetic_atom": 0.3}]}, "structure": {"cell": {"a": 8.069}, "sites": [["Eu", "4a", 0, 0, 0], ["Al", "4b", 0.5, 0.5, 0.5], ["F", "24e", 0.2762, 0, 0]], "relaxed_in": "r²SCAN", "starting_structure": "a guess, made by putting other elements into a known structure and scaling its cell"}, "ground_state": {"method": "r²SCAN", "program": "dft", "energy_above_hull_meV_per_atom": 62}, "notes_on_the_results": {"notes": ["By their coarse meshes of k-points, the list's energies can be several meV off.", "The runs in the list of orders had another structure, spin state or filling of the orbitals than the ground state, so their energies don't measure the coupling of its spins.", "The lowest orders that were compared lie within 1 meV per magnetic atom of each other, so in this method the crystal would order only below about 10 K, if at all, unless other pairs of spins couple more strongly.", "Its Eu has a moment of about 6 μB, which marks it as trivalent, or nearly so. The real trivalent ion has no moment in its ground state, since its orbital moment, which is left out here, cancels its spin. r²SCAN also puts its one empty majority-spin 4f level at or just above the Fermi level, which closes any real gap or makes it far too narrow.", "The magnetic order is undecided, since the lowest states are too close to rank with confidence. One of them has opposed spins and no net moment, and the values are for another.", "This is the lowest state found from 11 collinear starts. The list's distances and energies, per Eu, are from rougher runs with fewer k-points, on one structure close to the final one. With the two compared states relaxed and with the full k-points, the best other state lies 0.1 meV per Eu higher. In the rougher runs, an opposed order at +0.3 meV per Eu has a gap in r²SCAN that is 0.09 eV wider than parallel spins'.", "Parallel spins gain 405 meV per Eu on leaving the crystal's symmetry, under which the electrons share a degenerate level's orbitals equally. That comes from filling some of those orbitals rather than others, together with the distortion, and mostly from the filling if the atoms hardly move.", "Spin–orbit coupling, which the search of orders leaves out, splits an f shell's levels by itself, so the real crystal may gain nothing by distorting.", "A distortion to a lower symmetry strains the crystal by up to 1.3% and shifts atoms by up to 0.01 Å, which is averaged out in the structure that is given."]}}